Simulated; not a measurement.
{"formula": "Pd5Te8Se2", "space_group": "Cm", "property": "electric field gradients and quadrupole couplings", "method": {"name": "r²SCAN+rVV10", "program": "dft", "known_error": "In our tests on 74 crystals, 83 quadrupole couplings of various elements lay typically 10% from the measured ones, and within 25% four times in five, though small ones can be far off."}, "notes": ["The gradients are for atoms at rest. Vzz is the tensor's principal value of largest size. A site's number counts its element's sites in the structure's order.", "Spin–orbit coupling is left out, which can move the gradients at and beside Te. In our tests it moved some heavy elements' by next to nothing, and Bi's in Bi₂Se₃ by over half."], "caution": "Some of these results are doubtful; see the notes after them.", "structure": {"cell": {"a": 34.579, "b": 3.996, "c": 5.109, "beta": 89.47}, "sites": [["Pd", "2a", 0, 0, 0], ["Pd", "2a", 0.1927, 0, 0.0252], ["Pd", "2a", 0.3973, 0, 0.0131], ["Pd", "2a", 0.597, 0, 0.006], ["Pd", "2a", 0.7945, 0, 0.0235], ["Te", "2a", 0.1292, 0, 0.7317], ["Te", "2a", 0.2595, 0, 0.2956], ["Te", "2a", 0.3297, 0, 0.7526], ["Te", "2a", 0.4653, 0, 0.2712], ["Te", "2a", 0.5327, 0, 0.7236], ["Te", "2a", 0.7275, 0, 0.7607], ["Te", "2a", 0.8622, 0, 0.2842], ["Te", "2a", 0.9323, 0, 0.7443], ["Se", "2a", 0.0645, 0, 0.249], ["Se", "2a", 0.66, 0, 0.2676]], "relaxed_in": "r²SCAN+rVV10", "starting_structure": "a calculated one from the Materials Project"}, "values": {"sites": {"Pd1": {"Vzz_1e21_V_per_m2": null}, "Pd2": {"Vzz_1e21_V_per_m2": null}, "Pd3": {"Vzz_1e21_V_per_m2": null}, "Pd4": {"Vzz_1e21_V_per_m2": null}, "Pd5": {"Vzz_1e21_V_per_m2": null}, "Te1": {"Vzz_1e21_V_per_m2": -9.22, "asymmetry": 0.91}, "Te2": {"Vzz_1e21_V_per_m2": 10.6, "asymmetry": 0.68}, "Te3": {"Vzz_1e21_V_per_m2": 8.45, "asymmetry": 0.3}, "Te4": {"Vzz_1e21_V_per_m2": 12.6, "asymmetry": 0.14}, "Te5": {"Vzz_1e21_V_per_m2": 7.58, "asymmetry": 0.45}, "Te6": {"Vzz_1e21_V_per_m2": -10.3, "asymmetry": 0.77}, "Te7": {"Vzz_1e21_V_per_m2": 10.0, "asymmetry": 0.39}, "Te8": {"Vzz_1e21_V_per_m2": 7.75, "asymmetry": 0.38}, "Se1": {"Vzz_1e21_V_per_m2": 6.2, "asymmetry": 0.1, "Vzz_axis": "at 56° to its shortest bond (to Pd)"}, "Se2": {"Vzz_1e21_V_per_m2": 5.49, "asymmetry": 0.9, "Vzz_axis": "at 67° to its shortest bond (to Pd)"}}}, "ground_state": {"method": "r²SCAN+rVV10", "program": "dft", "energy_above_hull_meV_per_atom": 5, "magnetic_order": "none"}, "notes_on_the_results": {"notes": ["In 10²¹ V/m², Vzz comes out as +2.02 (asymmetry 0.04) at Pd1, +1.68 (asymmetry 0.17) at Pd2, +1.87 (asymmetry 0.12) at Pd3, +1.93 (asymmetry 0.31) at Pd4 and +1.93 (asymmetry 0.35) at Pd5. That isn't given as a value, since it's what is left of large parts that cancel, on which our codes have disagreed.", "By Löwdin's projections, Se1's p orbital along the axis of Vzz holds 1.42 electrons, and the two across it 1.49 each on average; Se2's p orbital along the axis of Vzz holds 1.43 electrons, and the two across it 1.49 each on average. These counts move charge from anions to cations, so they compare only between sites with like neighbours, and to about 0.03 electron. In our tests an imbalance of under 0.2 electron followed the gradient poorly.", "At Te1, Te2, Te3, Te4, Te5, Te6, Te7 and Te8, a coarser mesh of k-points may change the gradient by up to a quarter, or by 0.04 × 10²¹ V/m² where it is small.", "Where the asymmetry is near 1, Vzz's sign and axis say little."]}, "run_times": {"this_property": ["r²SCAN+rVV10 single point with electric field gradients, 2 runs (15 atoms): 23 s (320 k-points) and 58 s (648 k-points) on 16 vCPUs (AMD EPYC).", "r²SCAN+rVV10 single point (15 atoms, 320 k-points): 76 s on 16 vCPUs (Intel Xeon).", "Together these used 42 vCPU-minutes."]}}